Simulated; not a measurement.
{"formula": "BaLaAgCl6", "space_group": "P-31c", "property": "relaxed structure and formation energy", "method": {"name": "r²SCAN+rVV10", "program": "dft"}, "notes": ["A learned potential took the relaxation's first steps, and DFT finished it. No distortion of lower symmetry was looked for, except any that an order of spins or orbitals brings, so the crystal may be unstable against one.", "The hull is built from a list of measured and predicted phases of these elements, in the same method. Most of those were relaxed by a learned potential and then loosely by DFT, which in a few left the potential's cell as it was.", "In our tests the cohesive energies of 22 transition metals missed by 0.4 eV per atom on average, and a compound carries its elements' errors in proportion.", "Our list of phases has no other structure of this formula, so none was compared.", "r²SCAN+rVV10 puts Cu's and Ag's filled d levels too high, so such a compound's gap is typically 1 to 2 eV too narrow, and can close."], "values": {"formation_energy_eV_per_atom": -2.322, "energy_above_hull_meV_per_atom": 118, "cohesive_energy_eV_per_atom": 4.27, "band_gap_eV": 3.86, "gap_is_direct": true, "least_direct_gap_eV": 3.86, "density_g_per_cm3": 3.46, "volume_Å3_per_atom": 31.79, "magnetic_order": "none", "dimensions_of_bonding": 3, "is_polar": false, "nearest_neighbours_Å": {"Ag–Cl": 2.75, "La–Cl": 2.79, "Ba–Cl": 3.06}, "neighbours": {"Ag": "6 Cl at 2.75 Å [AgCl₆ octahedron, angles 87 to 95°]", "Ba": "6 Cl at 3.06 Å [BaCl₆ octahedron]", "La": "6 Cl at 2.79 Å [LaCl₆ octahedron, angles 86 to 95°]", "Cl": "1 Ag at 2.75 Å, 1 La at 2.79 Å and 1 Ba at 3.06 Å"}, "lowest_mixture_of_other_formulas": [{"formula": "Ba9La5Cl33", "space_group": "P-1", "share_of_atoms": 0.58, "formation_energy_eV_per_atom": -2.97, "structure_is_from": "the Materials Project"}, {"formula": "AgCl", "space_group": "Fm-3m", "share_of_atoms": 0.222, "formation_energy_eV_per_atom": -0.673, "structure_is_from": "the Materials Project"}, {"formula": "LaCl3", "space_group": "P6_3/m", "share_of_atoms": 0.198, "formation_energy_eV_per_atom": -2.871, "structure_is_from": "the Materials Project"}], "energy_above_that_mixture_meV_per_atom": 118}, "structure": {"cell": {"a": 6.983, "c": 13.551}, "sites": [["Ag", "2c", "1/3", "2/3", 0.25], ["Ba", "2b", 0, 0, 0], ["La", "2d", "2/3", "1/3", 0.25], ["Cl", "12i", -0.0053, 0.3541, 0.631]], "relaxed_in": "r²SCAN+rVV10", "before_relaxation": {"source": "a calculated one from the Alexandria database", "space_group": "P-31c", "cell": {"a": 7.107, "c": 13.783}, "sites": [["Ag", "2c", "1/3", "2/3", 0.25], ["Ba", "2b", 0, 0, 0], ["La", "2d", "2/3", "1/3", 0.25], ["Cl", "12i", 0.0007, 0.3538, 0.6335]]}}, "notes_on_the_results": {"notes": ["Through its 6 Cl, Ag shares edges with 3 La, and corners with 6 Ba. Through its 6 Cl, Ba shares corners with 6 Ag and 6 La. Through its 6 Cl, La shares edges with 3 Ag, and corners with 6 Ba.", "The formation energy is relative to fcc Ag, bcc Ba, double hcp La and Cl₂ molecules.", "No moments survive from a start with parallel spins.", "The band gap is direct, at a point near k = (0.67, −0.33, 0.44). The conduction bands are as low at M, to within 0.01 eV. Here k is in the reciprocal axes of the conventional cell."], "on_the_method": {"known_error": "On compounds with a large volume per atom in our tests, it missed measured formation enthalpies by 0.06 eV per atom and volumes by 1.7% on average. Its competing phases and elements may have used any of our builds. Put on one zero, their energies agreed within 0.13 meV per atom in nine of ten, but about one magnetic run in fifty ended in another state."}}, "run_times": {"relaxation_and_ground_state": ["The learned potential PET-MAD, first guess at the structure, which DFT may not use (18 atoms): 14 s on 4 vCPUs (AMD EPYC).", "r²SCAN+rVV10 single point, 2 runs (18 atoms): 3 s (75 k-points) and 14 s (32 k-points, spin-polarised) on 16 vCPUs.", "r²SCAN+rVV10 relaxation (18 atoms, 32 k-points, 6 steps): 12 s on 16 vCPUs (Intel Xeon).", "r²SCAN+rVV10 single point with band energies, 2 runs (18 atoms, 32 k-points): 15 s (bands at 16 k-points) and 17 s (bands at 30 k-points) on 16 vCPUs (Intel Xeon).", "Together these used 17 vCPU-minutes."]}}